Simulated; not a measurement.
{"material": "amorphous Si₄₈Al₄₀Ca₁₂ oxynitride with 11% N", "family": "silicate glasses and oxynitrides", "design": {"base": "Si", "second": "Al", "second_percent": 40, "third": "Ca", "third_percent": 12, "fourth": null, "fourth_percent": 0, "nitrogen": 11}, "nominal_atomic_percent": {"Al": 15.43, "Ca": 4.63, "N": 6.76, "O": 54.67, "Si": 18.52}, "method": "One cell of this glass, which learned potentials quenched from the melt and DFT then relaxed. One cell's values scatter about the glass's. Springs kept the hot anions from pairing. So fast a quench leaves more disorder than a real glass has, and the composition may really crystallise or unmix. VASP then calculated the cells in r²SCAN+rVV10 at one k-point, without spin. A cell counts as relaxed if no force is over 0.15 eV/Å. A learned potential proposes how the ions follow a strain or a field, and directions in which it slides are pinned. That can leave one cell's modulus a fifth too high. The moduli are Voigt's averages, an upper bound. Neighbours are counted within 1.32 times the cation's usual distance to its three nearest anions, and their means are over the cations. The mean bond length averages each kind of bond's median. The formation energy is from the elements' crystals and molecules, whose runs had their own cutoff and k-meshes, with no correction. The electrons' responses are plain r²SCAN's. The spectrum is of independent electrons on a finer mesh, with the empty bands raised by HSE06's shift. Tauc's line is fitted where α is 30,000 to 200,000 per cm, and no gap is given where it ends well below the cells' lowest transitions. The index is at 633 nm, from ε∞ in a finite field, with that spectrum's dispersion.", "check_against_measurements": {"summary": "Against measurements on dense films and bulk glasses of oxides and oxynitrides, this method's mean error, and its root-mean-square error in a change, were: density 1% low and 5% (45 cases); Young's modulus 18% low and 21% (29 cases); index 1% high and 3% (34 cases); dielectric constant κ 3% low and 37% (76 cases); Tauc gap 13% low and 23% (31 cases, and 1 with no value). Over amorphous materials of all sorts, they were 1% high and 2% for 50 bond lengths, and 1% high and 13% for 53 coordination numbers. No formation energy or thermal conductivity was compared.", "properties": {"density": {"bar": "met", "least_change_taken_as_resolved": "12%"}, "Young's modulus": {"bar": "missed, with an error in a change of 21% (23% among films), against a bar of 11% and 64% for predicting no change", "least_change_taken_as_resolved": "26%"}, "refractive index": {"bar": "missed, with an error in a change of 4.1% among films, against a bar of 3.5% and 19% for predicting no change", "least_change_taken_as_resolved": "7%"}, "dielectric constant κ": {"bar": "missed, with an error in a change of 37% (45% among films), against a bar of 15% and 90% for predicting no change", "least_change_taken_as_resolved": "57%"}, "Tauc gap": {"bar": "missed, with an error in a change of 23%, against a bar of 9% and 39% for predicting no change", "least_change_taken_as_resolved": "26%"}, "mean bond length": {"bar": "missed, with an error in a change of 2.7% among films, against a bar of 2% and 22% for predicting no change", "least_change_taken_as_resolved": "4%"}, "mean coordination number": {"bar": "missed, with an error in a change of 13% (15% among films), against a bar of 10% and 69% for predicting no change", "least_change_taken_as_resolved": "17%"}}}, "atoms_in_the_cell": {"Al": 15, "Ca": 5, "N": 7, "O": 55, "Si": 19}, "density_g_per_cm3": 2.774, "youngs_modulus_gpa": 126.223, "mean_coordination": 4.41, "mean_bond_length_angstrom": 1.844, "formation_energy_ev_per_atom": -2.873, "bulk_modulus_gpa": 90.3, "shear_modulus_gpa": 49.81, "failures": [], "structure_from_the_learned_potential": {"cubic_cell_side_angstrom": 10.829, "positions_angstrom": {"Al": [[6.819, 7.464, 2.387], [3.453, 2.32, 4.612], [7.067, 2.579, 4.295], [8.888, 8.065, 4.769], [2.855, 5.657, 2.993], [4.405, 1.025, 9.044], [8.995, 2.082, 2.356], [10.208, 10.449, 4.126], [3.646, 6.181, 8.728], [4.416, 8.828, 8.856], [8.71, 0.534, 6.318], [9.907, 10.217, 9.177], [5.55, 0.91, 3.021], [7.211, 8.968, 10.562], [4.142, 7.815, 0.86]], "Ca": [[10.692, 2.661, 10.73], [8.919, 5.073, 2.835], [1.174, 6.672, 0.58], [5.395, 0.574, 6.212], [8.601, 4.139, 8.404]], "N": [[8.598, 3.294, 1.049], [1.763, 0.17, 0.656], [6.405, 5.969, 1.453], [0.874, 9.637, 9.066], [9.276, 6.329, 8.039], [0.829, 5.277, 6.989], [8.766, 0.41, 8.137]], "O": [[7.938, 8.497, 1.348], [3.035, 6.98, 1.919], [3.997, 1.707, 10.516], [4.052, 0.909, 2.126], [10.666, 9.086, 1.003], [2.892, 7.913, 8.288], [3.468, 10.342, 9.251], [0.362, 3.756, 4.838], [10.097, 0.456, 10.628], [2.145, 9.752, 6.6], [5.651, 10.298, 4.066], [3.226, 0.701, 5.184], [5.106, 7.055, 7.954], [5.849, 3.354, 1.15], [10.011, 0.409, 2.413], [8.767, 8.78, 9.383], [5.204, 2.181, 4.332], [10.585, 4.365, 9.463], [2.016, 5.722, 9.434], [10.749, 2.774, 2.209], [2.727, 8.525, 0.009], [8.984, 9.785, 5.393], [5.143, 9.405, 7.322], [7.38, 7.968, 7.153], [2.249, 5.702, 4.639], [7.163, 7.129, 9.797], [8.894, 2.978, 4.007], [6.855, 4.626, 9.991], [6.793, 4.213, 3.532], [4.006, 1.956, 7.619], [4.012, 4.667, 7.925], [5.996, 0.658, 8.472], [9.323, 3.211, 6.646], [7.741, 7.2, 3.78], [9.764, 8.783, 3.346], [5.35, 8.757, 10.5], [1.844, 3.246, 8.431], [5.238, 8.28, 2.519], [4.591, 6.302, 10.36], [1.444, 4.925, 2.16], [3.334, 9.029, 4.32], [10.127, 1.151, 5.27], [4.299, 4.706, 2.89], [2.306, 2.766, 3.485], [7.25, 1.433, 2.854], [1.072, 10.228, 4.188], [9.909, 6.698, 1.601], [5.507, 7.891, 5.221], [2.131, 2.729, 0.973], [9.807, 6.703, 5.374], [0.419, 7.923, 7.078], [7.357, 1.476, 5.694], [7.363, 10.683, 10.505], [7.453, 2.334, 9.698], [2.76, 3.47, 5.956]], "Si": [[3.06, 1.375, 0.937], [4.898, 8.874, 4.04], [3.226, 3.341, 7.58], [10.44, 6.526, 6.853], [1.573, 8.784, 7.748], [7.2, 3.303, 0.192], [1.53, 4.638, 5.564], [7.451, 0.77, 9.178], [9.551, 8.214, 1.841], [5.769, 4.544, 2.311], [2.388, 10.155, 5.051], [1.053, 4.693, 8.608], [1.407, 3.321, 2.322], [5.776, 8.0, 6.817], [9.944, 2.803, 5.274], [2.136, 9.895, 10.195], [0.072, 10.711, 1.088], [6.204, 5.985, 10.584], [8.241, 7.479, 8.499]]}}, "structure_relaxed_by_dft": {"cubic_cell_side_angstrom": 10.821, "positions_angstrom": {"Al": [[6.819, 7.455, 2.385], [3.452, 2.32, 4.617], [7.064, 2.576, 4.293], [8.891, 8.056, 4.758], [2.85, 5.659, 2.992], [4.412, 1.019, 9.032], [8.978, 2.077, 2.35], [10.193, 10.443, 4.12], [3.639, 6.17, 8.73], [4.404, 8.813, 8.863], [8.709, 0.528, 6.318], [9.912, 10.215, 9.181], [5.551, 0.904, 3.016], [7.204, 8.962, 10.552], [4.136, 7.817, 0.865]], "Ca": [[10.652, 2.681, 10.726], [8.944, 5.074, 2.859], [1.181, 6.672, 0.583], [5.394, 0.569, 6.207], [8.56, 4.134, 8.385]], "N": [[8.595, 3.312, 1.055], [1.766, 0.176, 0.666], [6.415, 5.956, 1.449], [0.882, 9.643, 9.061], [9.26, 6.31, 8.032], [0.83, 5.275, 6.983], [8.775, 0.413, 8.136]], "O": [[7.931, 8.484, 1.344], [3.028, 6.984, 1.921], [3.992, 1.726, 10.489], [4.069, 0.904, 2.106], [10.654, 9.089, 0.996], [2.884, 7.897, 8.287], [3.471, 10.336, 9.25], [0.366, 3.755, 4.82], [10.088, 0.47, 10.628], [2.139, 9.732, 6.588], [5.654, 10.283, 4.062], [3.225, 0.696, 5.173], [5.1, 7.029, 7.944], [5.843, 3.348, 1.157], [9.986, 0.406, 2.418], [8.772, 8.774, 9.383], [5.203, 2.173, 4.326], [10.556, 4.367, 9.442], [2.01, 5.711, 9.436], [10.744, 2.75, 2.211], [2.729, 8.521, 0.007], [8.975, 9.773, 5.386], [5.128, 9.392, 7.321], [7.368, 7.978, 7.164], [2.245, 5.707, 4.633], [7.161, 7.128, 9.797], [8.889, 2.966, 3.997], [6.827, 4.62, 9.977], [6.794, 4.214, 3.542], [4.0, 1.94, 7.601], [4.012, 4.648, 7.938], [6.004, 0.663, 8.459], [9.324, 3.232, 6.633], [7.738, 7.19, 3.779], [9.754, 8.776, 3.336], [5.348, 8.753, 10.502], [1.83, 3.236, 8.417], [5.235, 8.268, 2.509], [4.582, 6.31, 10.358], [1.436, 4.921, 2.165], [3.33, 9.017, 4.31], [10.122, 1.149, 5.268], [4.301, 4.719, 2.891], [2.319, 2.758, 3.477], [7.247, 1.432, 2.848], [1.064, 10.218, 4.176], [9.903, 6.69, 1.589], [5.498, 7.873, 5.213], [2.134, 2.739, 0.964], [9.814, 6.694, 5.354], [0.391, 7.923, 7.095], [7.357, 1.476, 5.693], [7.362, 10.676, 10.497], [7.453, 2.335, 9.694], [2.758, 3.47, 5.951]], "Si": [[3.066, 1.386, 0.927], [4.894, 8.861, 4.033], [3.219, 3.326, 7.576], [10.425, 6.517, 6.847], [1.566, 8.774, 7.747], [7.194, 3.306, 0.194], [1.528, 4.639, 5.559], [7.46, 0.772, 9.167], [9.542, 8.21, 1.829], [5.774, 4.545, 2.314], [2.382, 10.142, 5.041], [1.044, 4.689, 8.6], [1.406, 3.314, 2.321], [5.765, 7.986, 6.815], [9.941, 2.803, 5.263], [2.135, 9.895, 10.195], [0.077, 10.716, 1.097], [6.196, 5.985, 10.576], [8.24, 7.475, 8.498]]}}, "run_times": ["melt and quench on the learned potential PET-MAD-S 1.6 (with VASP's single points, to correct its pressure), 6 runs (98 to 104 atoms): 5,871 to 11,592 s each on 4 vCPUs (AMD EPYC).", "r²SCAN+rVV10 relaxation in VASP, 6 runs (98 to 104 atoms): 281 to 499 s each on 16 vCPUs (AMD EPYC, Intel Xeon).", "r²SCAN response to a field in VASP, 4 runs (98 to 101 atoms): 882 to 1,683 s each on 16 vCPUs (AMD EPYC, Intel Xeon).", "r²SCAN+rVV10 force constants in VASP, 4 runs (98 to 101 atoms): 496 to 808 s each on 16 vCPUs (AMD EPYC, Intel Xeon).", "r²SCAN+rVV10 elastic constants in VASP, 6 runs (98 to 104 atoms): 701 to 1,183 s each on 16 vCPUs (AMD EPYC, Intel Xeon).", "HSE06 levels in VASP, 4 runs (98 to 101 atoms): 101 to 158 s each on 16 vCPUs (AMD EPYC, Intel Xeon).", "r²SCAN optical spectrum in VASP, 4 runs (98 to 101 atoms): 529 to 674 s each on 16 vCPUs (AMD EPYC, Intel Xeon)."]}